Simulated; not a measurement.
{"formula": "NbVAl2", "space_group": "I4/mmm", "property": "optical response and colour of a metal", "method": {"name": "r²SCAN", "program": "dft", "known_error": "In our tests on 21 metals, its reflectance near 633 nm missed the measured one by 4 percentage points in the median, but by 19 to 28 in copper, TiN and AuAl₂, and in an earlier test by 38 in VN."}, "notes": ["The spectrum is that of independent particles, without local fields or spin–orbit coupling. The free electrons' damping isn't calculated, but taken as 0.1 eV. The transitions between bands are smeared by 0.1 eV, and their lifetimes, which would smooth peaks and dips, are left out.", "A reflectance is a flat surface's at normal incidence, and the colour is that of its mirror reflection in daylight. They and ε are means over polarisations. The film is free-standing and has that mean ε, and the sunlight is AM1.5G. The sphere is far smaller than the wavelength, and a value for a range is a mean over photon energy.", "These are the figures of the magnetic order that is given, and can change much with that order. The plasma energy and colour can be far off if the moments are false.", "The lowest plasmon is taken as the first energy at which ε₁ rises through zero with an ε₂ under 2, or under 5 if that zero is sharp. The strongest peak of energy loss can lie far higher. Over 8 eV ε₁ often grazes zero, so the plasmon can be many eV wide, and another zero could have counted. Its energy hasn't been tested against measurement."], "caution": "The crystal's structure or ground state is in some doubt; see the notes after the results.", "values": {"unscreened_plasma_energy_of_free_electrons_eV": 4.3, "least_unscreened_plasma_energy_over_polarisations_eV": 3.03, "polarisation_of_plasmon_and_onset": "along c", "lowest_plasmon_eV": 16.91, "interband_onset_eV": null, "reflectance_percent": {"450 nm": 51, "550 nm": 51, "633 nm": 56, "650 nm": 58}, "permittivity_at_633_nm": {"ε1": -4.0, "ε2": 17}, "interband_ε2": {"0.5 eV": 79, "0.75 eV": 61, "1 eV": 46, "1.25 eV": 36, "1.5 eV": 29, "2 eV": 16, "3 eV": 15, "5 eV": 7.8}, "plasmonic_quality_−ε1/ε2_at_633_nm": 0.24, "colour_CIELAB": {"L*": 77, "a*": 3, "b*": 1, "C*": 3}, "sunlight_absorbed_by_an_opaque_piece_percent": 38, "daylight_through_a_10_nm_film_percent": 27, "width_of_hyperbolic_range_eV": 0.0, "absorption_of_a_small_sphere_in_water_um2_per_um3": {"400 to 700 nm": 16, "700 to 1350 nm": 4.5}, "mean_interband_ε2_from_800_to_2500_nm": 48}, "structure": {"cell": {"a": 3.87, "c": 8.285}, "sites": [["Nb", "2a", 0, 0, 0], ["V", "2b", 0, 0, 0.5], ["Al", "4d", 0, 0.5, 0.25]], "relaxed_in": "r²SCAN", "starting_structure": "a calculated one from the Alexandria database"}, "ground_state": {"method": "r²SCAN", "program": "dft", "energy_above_hull_meV_per_atom": 99, "magnetic_order": "antiferromagnetic"}, "notes_on_the_results": {"notes": ["The free electrons' plasma energy is 4.30 eV (3.4 across c and 5.7 along c). The plasmon is given for light polarised along c, where the crystal conducts best. That polarisation's ε₁ first rises through zero at 2.73 eV, but with an ε₂ of 15 that is too damped to count as a plasmon. The lowest zero that is sharp, or has little loss, is the plasmon at 16.91 eV.", "Up to 8 eV, the mean ε₂ of the transitions between bands has a local peak of 11 at 5.6 eV. For light polarised along c, the ε₂ of the transitions between bands is already over 1 at 0.3 eV, the lowest energy that is looked at, so no onset is given. A clear window, in which it stays under 1 just above the plasmon, is looked for only where the plasmon lies under 5 eV.", "Between 0.5 and 5 eV, a small sphere of it in water absorbs with its most prominent peak at 4.92 eV, where its cross-section for each volume is 57 μm² per μm³ and ε is −2.0 + 8.0i for the polarisation that absorbs most. The sphere's plasmon needs ε₁ near −3.5 and a small ε₂.", "From 2.19 eV to 2.91 eV, ε₁ is negative for one polarisation and positive for another, and that is the widest of several such stretches. But to count as hyperbolic it has to be larger in size than ε₂ in both, and no such range is 0.05 eV wide. Within that stretch it comes nearest at 2.65 eV, where ε is −0.05 + 17i across c and −0.32 + 15i along c.", "The remaining notes are on the crystal's structure and ground state.", "Only some starts reach its moments, and DFT often gives such a metal moments that the real one lacks, so this one's may not be real."]}, "run_times": {"this_property": ["r²SCAN single point with independent-particle optics (8 atoms, 1,728 k-points, 93 bands, k·p interpolation between the k-points, spin-polarised): 95 s on 16 vCPUs (Intel Xeon)."]}}